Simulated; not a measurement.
{"formula": "Mg2HgCdSe4", "space_group": "I-42m", "property": "band gap", "method": {"name": "HSE06, without phonons or spin–orbit coupling, but for the values that name the coupling", "program": "dft", "known_error": "In our tests on 150 semiconductors to which it gave 1 to 4 eV, HSE06 missed the measured gap by 0.3 eV on average, and was up to about 1 eV too narrow in ionic ones."}, "notes": ["The change that spin–orbit coupling makes to the gap is from HSE06 made self-consistent with it.", "In our tests on 16 gaps under 4 eV, HSE06 with the coupling was 0.2 eV narrower than measured on average, and it can be 1 eV narrower in an ionic crystal."], "structure": {"cell": {"a": 6.044, "c": 11.96}, "sites": [["Mg", "4d", 0, 0.5, 0.25], ["Hg", "2a", 0, 0, 0], ["Cd", "2b", 0, 0, 0.5], ["Se", "8i", 0.2481, 0.2481, 0.3685]], "relaxed_in": "r²SCAN+rVV10", "starting_structure": "a calculated one from the Alexandria database"}, "values": {"band_gap_eV": 1.98, "gap_type": "direct", "valence_top_at": "Γ", "conduction_bottom_at": "Γ", "least_direct_gap_eV": 1.98, "band_gap_with_spin_orbit_eV": 1.85, "least_direct_gap_with_spin_orbit_eV": 1.85}, "ground_state": {"method": "r²SCAN+rVV10", "program": "dft", "energy_above_hull_meV_per_atom": 26, "band_gap_eV": 1.5, "band_gap_with_spin_orbit_eV": 1.39, "magnetic_order": "none"}, "run_times": {"this_property": ["HSE06 single point with band energies (8 atoms, 75 k-points, bands at 1 k-point): 40 s on 16 vCPUs (AMD EPYC).", "HSE06 single point (8 atoms, 16 k-points): 13 s on 16 vCPUs (AMD EPYC).", "HSE06+SOC single point (8 atoms, 16 k-points): 42 s on 16 vCPUs (AMD EPYC).", "Together these used 25 vCPU-minutes."]}}